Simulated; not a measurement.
{"formula": "La8RuIrPt2", "space_group": "P2/m", "property": "electric field gradients and quadrupole couplings", "method": {"name": "r²SCAN", "program": "dft", "known_error": "These runs use's own PAW data, which differ from the ground state's."}, "notes": ["The gradients are for atoms at rest. Vzz is the tensor's principal value of largest size. A coupling is the size of eQVzz/h, for the isotope's tabulated quadrupole moment Q (Stone, IAEA, INDC(NDS)-0833, 2021). A site's number counts its element's sites in the structure's order.", "Spin–orbit coupling is left out, which can move the gradients at and beside Ir and Pt. In our tests it moved some heavy elements' by next to nothing, and Bi's in Bi₂Se₃ by over half.", "We haven't compared a gradient at Pt with measurement, so the known error doesn't cover it."], "caution": "Some of these results are doubtful; see the notes after them.", "values": {"sites": {"La1": {"Vzz_1e21_V_per_m2": 7.89, "asymmetry": 0.48, "isotope": "139La", "quadrupole_coupling_size_MHz": 39.3, "highest_NQR_line_MHz": 8.22}, "La2": {"Vzz_1e21_V_per_m2": 8.6, "asymmetry": 0.1, "isotope": "139La", "quadrupole_coupling_size_MHz": 42.8, "highest_NQR_line_MHz": 9.17}, "La3": {"Vzz_1e21_V_per_m2": 8.59, "asymmetry": 0.63, "isotope": "139La", "quadrupole_coupling_size_MHz": 42.8, "highest_NQR_line_MHz": 8.79}, "Ru": {"Vzz_1e21_V_per_m2": 7.7, "asymmetry": 0.89, "isotope": "101Ru", "quadrupole_coupling_size_MHz": 85.6, "highest_NQR_line_MHz": 23.0}, "Ir": {"Vzz_1e21_V_per_m2": 22.1, "asymmetry": 0.53, "Vzz_axis": "along b", "isotope": "191Ir", "quadrupole_coupling_size_MHz": 437, "highest_NQR_line_MHz": 228}, "Pt": {"Vzz_1e21_V_per_m2": -33.9, "asymmetry": 0.61}}}, "structure": {"cell": {"a": 6.519, "b": 8.736, "c": 6.977, "beta": 92.38}, "sites": [["La", "2m", 0.3696, 0, 0.2495], ["La", "2n", 0.3718, 0.5, 0.251], ["La", "4o", 0.1331, 0.2464, 0.7741], ["Ru", "1a", 0, 0, 0], ["Ir", "1b", 0, 0.5, 0], ["Pt", "2l", 0.5, 0.25, 0.5]], "relaxed_in": "r²SCAN", "starting_structure": "a calculated one from the Alexandria database"}, "ground_state": {"method": "r²SCAN", "program": "dft", "energy_above_hull_meV_per_atom": 46, "magnetic_order": "none"}, "notes_on_the_results": {"notes": ["By Löwdin's projections in the DFT code, Ir's d orbitals hold 8.07 electrons, and dxy + dx²−y² − (dxz + dyz)/2 − dz² is 0.00, with z along the axis of Vzz. These counts move charge from anions to cations, so they compare only between sites with like neighbours, and to about 0.03 electron. A positive imbalance makes Vzz more positive, but uneven p orbitals, which aren't counted, often outweigh it.", "The gradient at Pt is what is left of large parts that cancel.", "The gradient at Ir is less sure than the known error says.", "At La1, La2, La3, Ru and Pt, a coarser mesh of k-points may change the gradient by up to a quarter, or by 0.04 × 10²¹ V/m² where it is small.", "Where the asymmetry is near 1, Vzz's sign and axis say little."]}, "run_times": {"this_property": ["r²SCAN single point with electric field gradients (12 atoms, 490 k-points): 2.7 min on 4 vCPUs (Intel Xeon).", "r²SCAN single point with electric field gradients on a coarser k-mesh as a check (12 atoms, 224 k-points): 2.8 min on 4 vCPUs (Intel Xeon).", "r²SCAN single point (12 atoms, 224 k-points): 35 s on 16 vCPUs (Intel Xeon).", "Together these used 31 vCPU-minutes."]}}